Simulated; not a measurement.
{"step": "Ir(hfac)(CO)2* → Ir(hfac)(CO)* + CO*", "covered_by": "O*, 14 in the cell, or 7.7 a nm²", "abbreviations": {"hfac": "hexafluoroacetylacetonate, C5HO2F6"}, "face": "Ir(211)", "about": "Part of a network of reactions for the thermal atomic layer deposition of Ir on itself. The slab was cut from the crystal at rev-vdW-DF2's lattice (a = 3.859 Å), and is 8.5 Å thick, with its lowest 50% of atoms held. It has (111) terraces three atoms wide, between (100) steps. In rev-vdW-DF2's tests of this slab with Cl, CO and an adatom, a finer k-mesh than the energies' moved an energy of adsorption by up to 0.008 eV (0.4%), a wider cell (where the site was the same) by 0.009 eV (0.5%), and more held layers by 0.02 eV (1.2%), where the percentages are of those energies' mean size.", "method": "Plane-wave PAW DFT in our DFT code. rev-vdW-DF2 made the structures and vibrations, from starts that learned potentials proposed, and r²SCAN+rVV10, optB88-vdW and RPBE are single points on those structures. optB88-vdW is close kin to rev-vdW-DF2, so their agreement shows little. RPBE has no dispersion, so it binds large fragments too weakly, to the slab and to each other. A star marks what is adsorbed. Energies are electronic, with no zero-point energy unless they say so. PET-MAD ran with D3 dispersion. The slab is Ir120, with its lowest 60 atoms held, in a cell of 1.82 nm² by 27.5 Å, with a dipole correction. Its k-mesh is 2×2 shifted for structures and 2×2 shifted for energies, which are extrapolated from a Gaussian smearing of 0.2 eV. Each energy had a search for lower electronic states. rev-vdW-DF2's also tested for a magnet, and the other methods have spin only where it found one. In a bond or a structure the slab's atoms are marked (s) and the layer's (l), and z is from the slab's highest atom under the layer alone. Atoms count as bonded within 1.22 times the sum of their covalent radii plus 0.1 Å, and hollows of different stacking aren't told apart. Wavenumbers are with the slab held still, so by the reduced mass the stretch of a bond to one of its atoms is too low, by up to about half where that atom is much the lighter. The layer is held still too, so the stretch of a heavy atom's bond to one of its light atoms can be several times too low. The layer's copies are spectators, and whatever the equation names is added to them. Every structure has that same count, which stay whole on the slab but are arranged anew, and its energy is taken against the layer alone, as its own search arranged it, which needn't be the lowest way. What is added can squeeze the spectators into the rest of a small cell, which can cost more than on a wide face at this coverage. Only a metal atom that is added, bare or in a complex, may bond to spectators, and not if one of its ligands is their like. Any other bond to one counts as another species, and so as another step. Whether such a layer would form, or last at a process's temperature, isn't tested here. Each reactant and product is at its lowest found, in a cell of its own with the whole layer. But Ir(hfac)(CO)2* was sought by landing the free molecule, so a lower form may lie behind a barrier. A path may pass through such a form, and the values still count from the given one.", "the_layer_alone_in_rev-vdW-DF2": {"copies_by_their_bonds": {"O to 2 Ir": 10, "O to 3 Ir": 4}}, "search": "The learned potential PET-MAD began 18 scans and 40 guesses with the bonds half made, tried tops in 80 further arrangements of the spectators, and refined the lowest. Another search began from a low pose of Ir(hfac)(CO)2* that DFT had relaxed. DFT tried only the lowest few paths, and a lower one may exist. Moves between sites, of the spectators too, are taken to be faster than the step.", "known_errors": ["Against 15 barriers of small molecules on Ru, Rh, Ir and NiAl, derived from measurements (three are those of functionals that match molecular beams, one of them RPBE), the mean absolute error was 0.41 eV (46% of the mean size) in rev-vdW-DF2, 0.50 (55%) in r²SCAN+rVV10, 0.35 (39%) in optB88-vdW and 0.16 (18%) in RPBE. On average rev-vdW-DF2 put the 7 from the gas 0.56 eV (77%) too low, the 5 splittings on the surface 0.29 eV (31%) too low and the 3 recombinations 0.28 eV (22%) too high. In rev-vdW-DF2, 29 differences between them of over 0.2 eV (0.87 on average) were 58% off, and 86% had the right sign. So rev-vdW-DF2 missed our pass mark (0.2 eV and 25%, with differences under 50% off and 85% right in sign). RPBE met it. Trends between faces are barely tested. No measured case had a halogen, a precursor or a large ligand, or was on Mo or a silicide.", "In all 26 whole reactions that were checked against tabulated enthalpies (of metal halides, carbonyls and RuO₄), all four methods put the way from the gaseous precursor to the film too far uphill, by a mean 1.6 to 1.9 eV a molecule (47% to 57% of the mean size). Their spread doesn't show this error, and how it's shared among the steps is unknown.", "That check is of clean faces. Among spectators only two values were checked, water's binding among O on Ru and CO's barrier to burning among O on Rh (with 0.44 of a layer, against the measured 0.5), and the mean absolute error was 0.18 eV (20% of the mean size) in rev-vdW-DF2, 0.33 (37%) in r²SCAN+rVV10, 0.18 (21%) in optB88-vdW and 0.27 (30%) in RPBE. These are too few for a pass.", "A lower arrangement may exist. A fragment that is no step's reactant has seldom had such a start.", "Of 161 random states and tops on covered faces, a search twice as long from another seed found one lower by over 0.1 eV for 29 (18%), by 1.12 eV at most, and only a higher one for 25. It found one for 1 of the 2 that had none.", "In 14 random cases with no spin in the narrower cells, VASP's r²SCAN+rVV10 gave the saddles' heights over their two ends within 0.008 eV of this program's on average (1.0% of their mean size), and 0.04 eV at worst."], "outcome": "The top is a saddle that was converged on DFT's forces, with a negative curvature along its mode. DFT relaxations from its two sides gave the structures before and after it. Those could stop at 0.05 eV/Å, so either may be a shelf and no true minimum. The Ir–C distance is already 2.80 Å in the minimum before this saddle, which is past what counts as a bond. DFT also followed that first stretch, and its top lies 0.02 eV lower in rev-vdW-DF2, though that is no converged saddle.", "top_above_the_reactants_eV": {"covered": {"rev-vdW-DF2": 0.11, "r²SCAN+rVV10": 0.02, "optB88-vdW": 0.16, "RPBE": 0.05, "range": "0.14 eV, of values near zero (0.14 eV without RPBE)"}, "clean": {"rev-vdW-DF2": 0.02, "r²SCAN+rVV10": 0.01, "optB88-vdW": 0.01, "RPBE": 0.0}}, "top_above_the_free_molecule_eV": {"covered": {"rev-vdW-DF2": -1.29, "r²SCAN+rVV10": -1.99, "optB88-vdW": -1.48, "RPBE": 1.05, "range": "3.04 eV, 209% of their mean size (0.70 eV without RPBE)", "signs": "differ, but only by RPBE's"}, "clean": {"rev-vdW-DF2": -4.18, "r²SCAN+rVV10": -5.0, "optB88-vdW": -4.11, "RPBE": -1.64}}, "rise_of_the_top_from_the_clean_face_eV": {"rev-vdW-DF2": 2.89, "r²SCAN+rVV10": 3.01, "optB88-vdW": 2.63, "RPBE": 2.69, "range": "0.38 eV, 14% of their mean size (0.38 eV without RPBE)", "signs": "agree"}, "entrance": "PET-MAD pressed the molecule through the layer onto the slab and lifted it off in several ways, and DFT relaxed only the highest point of the lowest one or two, with the height of its centre held and springs that keep its bonds from stretching far, which can raise it. A point whose layer then moved by over 0.8 Å is passed over, so the easiest way in may be lower. It lay 3.8 Å from the slab, and at -0.30 eV against the free molecule in rev-vdW-DF2. So no clear barrier over the gas was seen, but the potential may hide one further in. The layer moved by up to 0.3 Å in that relaxation, so a point further in may lie higher.", "rates": {"about": "By transition-state theory, at kT/h over the highest in free energy of the top and the two sides, with no tunnelling, diffusion or count of equivalent paths. Where two fragments meet, a constant is per site, and is to be multiplied by both coverages. The adsorbate's atoms vibrate harmonically on a rigid slab, with imaginary modes and those under 50 cm⁻¹ raised to that, which understates the entropy of what is loosely bound. They leave out the layer's own vibrations and the entropy of its arrangements. The products apart have no energy here, so no rise to them is counted.", "°C": [200, 300, 400], "forward": {"rev-vdW-DF2_zero_point_change_to_the_top_eV": 0.0, "rev-vdW-DF2_prefactor_over_the_top_at_300_°C_per_s": "2.7e+12", "log10_rate_constant_per_s": {"rev-vdW-DF2": [11.3, 11.5, 11.6], "r²SCAN+rVV10": [12.2, 12.2, 12.3], "optB88-vdW": [10.7, 11.0, 11.2], "RPBE": [11.9, 12.0, 12.1], "range": [1.5, 1.2, 1.1], "range_without_RPBE": [1.5, 1.2, 1.1]}}, "from_the_gas": {"about": "Of an ideal gas that is trapped at every collision, and then either leaves or takes this step, on 15 sites a nm². It assumes a free way to where the path begins, which may be a ready hole in the layer, so the real chance may be orders of magnitude lower.", "collisions_per_site_and_s_at_10_Pa": [3800.0, 3400.0, 3200.0], "log10_chance_per_collision_if_the_way_in_is_free": {"rev-vdW-DF2": [0.0, 0.0, 0.0], "r²SCAN+rVV10": [0.0, 0.0, 0.0], "optB88-vdW": [0.0, 0.0, 0.0], "RPBE": [-18.3, -16.2, -14.7], "range": [18.3, 16.2, 14.7], "range_without_RPBE": [0.0, 0.0, 0.0]}}}, "in_rev-vdW-DF2": {"apart": {"Ir(hfac)(CO)2*": "Ir to 1 Ir; C to 1 Ir; Ir to a spectator's O"}, "along_the_path": {"before": {"eV_against_the_top_on_the_structures_mesh": -0.02, "parting_Ir1–C2_Å": 2.8, "bonded": "Ir to 1 Ir; C to 1 Ir; Ir to a spectator's O"}, "top": {"eV_against_the_top_on_the_structures_mesh": 0.0, "parting_Ir1–C2_Å": 3.09, "bonded": "Ir to 2 Ir; C to 1 Ir; Ir to a spectator's O"}, "after": {"eV_against_the_top_on_the_structures_mesh": -0.89, "parting_Ir1–C2_Å": 3.65, "bonded": "Ir to 5 Ir; C to 1 Ir (×2); Ir to a spectator's O"}}, "at_the_top": {"bonds_to_the_slab_Å": {"Ir1–Ir(s)": [2.63, 3.05], "C2–Ir(s)": [1.87]}, "own_bonds_Å": {"C2–O3": 1.15, "Ir1–C4": 1.85, "C4–O5": 1.15, "Ir1–O6": 2.04, "O6–C7": 1.28, "C7–C8": 1.39, "C8–C10": 1.4, "Ir1–O11": 2.17, "C10–O11": 1.26, "C10–C12": 1.55, "C12–F13": 1.34, "C12–F14": 1.35, "C12–F15": 1.35, "C7–C16": 1.55, "C16–F17": 1.36, "C16–F18": 1.34, "C16–F19": 1.34}, "bader_charge_e": 0.41, "bader_charges_e": {"Ir1": 0.94, "C2": 0.96, "O3": -1.05, "C4": 0.99, "O5": -1.05, "O6": -0.99, "C7": 0.76, "C8": 0.01, "C10": 0.83, "O11": -1.0, "C12": 1.8, "F13": -0.61, "F14": -0.62, "F15": -0.61, "C16": 1.81, "F17": -0.61, "F18": -0.62, "F19": -0.63}, "work_function_eV": {"the_layer_alone": 6.82, "with_it": 6.38}, "wavenumbers_cm-1": "17 21 24 29 48 54 67 76 84 89 101 109 122 141 142 163 176 197 240 250 275 316 340 381 389 441 454 465 473 490 508 510 519 552 573 588 667 688 723 737 802 813 926 1069 1086 1104 1126 1149 1163 1198 1261 1424 1517 1569 1996 2023 3145", "to_the_nearest_spectators_Å": ["Ir1–O(l) 2.09", "C7–O(l) 2.87", "C4–O(l) 2.92"], "structure_Å": "Ir1 0.00 0.00 1.26; C2 1.43 -2.74 1.07; O3 1.20 -3.22 2.09; C4 1.60 -0.06 2.19; O5 2.39 -0.11 3.03; O6 -0.36 1.85 2.02; C7 -0.98 2.06 3.12; C8 -1.49 1.15 4.04; H9 -2.01 1.56 4.90; C10 -1.35 -0.24 3.95; O11 -0.78 -0.93 3.05; C12 -1.99 -1.11 5.05; F13 -1.18 -2.12 5.40; F14 -2.28 -0.40 6.16; F15 -3.15 -1.63 4.58; C16 -1.05 3.57 3.47; F17 -0.03 3.85 4.31; F18 -2.20 3.87 4.08; F19 -0.91 4.33 2.38; Ir(s) -0.47 -1.12 -1.54; Ir(s) 1.41 0.68 -0.85; Ir(s) 1.87 -2.10 -0.63; O(l) -2.07 -0.09 1.01; O(l) -3.24 2.45 1.39; O(l) 4.05 1.19 1.19"}}, "notes": ["Ir(hfac)(CO)2* is bound differently on the clean face (Ir to 5 Ir; C to 1 Ir (×4); O to 1 Ir), so the two faces' values are of unlike states.", "The two faces' tops are bound in unlike ways, so their difference includes a change of path.", "In RPBE the reactant lies above the free molecule at this structure, so barriers and rates from that state mean little there."], "doubts": ["Some of these results are doubtful; see the notes after them."], "notes_on_the_results": {"doubts": ["In rev-vdW-DF2 1 of 4 starts of Ir(hfac)(CO)2* on the clean face didn't stay as they were. The lowest of those became Ir(hfac)(CO)* + CO*, 0.40 eV below the given state, which may be short-lived.", "On a rigid slab the saddle has no imaginary mode, so its lowest one is left out of the rates."]}, "run_times": ["a search for a fragment's layers with the learned potential PET-MAD (158 atoms): 4,424 s on 16 vCPUs (AMD EPYC).", "anneals by molecular dynamics, and relaxations with a learned potential, and not DFT (134 atoms): 85 s on one shared H100.", "relaxations with a learned potential, and not DFT (134 atoms): 1 s on one shared H100.", "rev-vdW-DF2 relaxation of a slab in our DFT code, 4 runs (134 atoms): 183 to 268 s each on 16 vCPUs (AMD EPYC, Intel Xeon).", "rev-vdW-DF2 single point on a slab in our DFT code, with a search for lower electronic states, 4 runs (134 to 153 atoms): 111 to 935 s each on 16 vCPUs (AMD EPYC, Intel Xeon).", "a search for a fragment's poses with the learned potential PET-MAD (139 atoms): 3,022 s on 16 vCPUs (AMD EPYC).", "a search for a step's saddles with the learned potential PET-MAD, 3 runs (139 to 153 atoms): 1,500 to 3,427 s each on 16 vCPUs (AMD EPYC, Intel Xeon).", "a search for a fragment's poses among spectators with the learned potential PET-MAD (153 atoms): 1,651 s on 16 vCPUs (AMD EPYC).", "rev-vdW-DF2 search for a saddle and its ends in our DFT code, with the learned potential PET-MAD choosing the steps, 3 runs (153 atoms): 2,736 to 4,889 s each on 16 vCPUs (AMD EPYC, Intel Xeon).", "r²SCAN+rVV10 single point on a slab in our DFT code, with a search for lower electronic states, 2 runs (134 to 153 atoms): 368 to 823 s each on 16 vCPUs (AMD EPYC, Intel Xeon).", "optB88-vdW single point on a slab in our DFT code, with a search for lower electronic states, 2 runs (134 to 153 atoms): 174 to 332 s each on 16 vCPUs (Intel Xeon).", "RPBE single point on a slab in our DFT code, with a search for lower electronic states, 2 runs (134 to 153 atoms): 116 to 224 s each on 16 vCPUs (AMD EPYC, Intel Xeon).", "rev-vdW-DF2 force constants of an adsorbate by finite differences in our DFT code, 4 runs (153 atoms): 1,523 to 3,188 s each on 16 vCPUs (AMD EPYC, Intel Xeon)."]}